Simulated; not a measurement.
{"film": "Mo", "face": "Mo(110)", "precursor": "MoO2I2", "co_reactants": ["H2"], "about": "A calculated cycle of thermal atomic layer deposition (ALD), in growth on one face of the film itself, so it says nothing of nucleation on another material. Its values are calculated, and use a measurement only where they say so. The precursor and the process may never have been tried, and volatility wasn't calculated. * marks an adsorbed species, (g) a gas and (s) a solid. Formulas show which atoms are joined, and no multiple bonds.", "caveat": "In rev-vdW-DF2's tests of this slab with Cl, CO and an adatom, a finer k-mesh than the energies' moved an energy of adsorption by up to 0.03 eV (1.5%), a wider cell (where the site was the same) by 0.02 eV (0.8%), and more held layers by 0.02 eV (0.9%), where the percentages are of those energies' mean size.", "series": ["Thermal ALD on Mo(110) with H2, in which the metal's precursor changes", "Thermal ALD on Mo(110) from MoO2I2, in which the co-reactant changes", "Thermal ALD from MoO2I2 and H2, in which the film or its face changes"], "conditions": "MoO2I2 at 10 Pa for 2 s, then H2 at 100 Pa for 10 s, each followed by 5 s in vacuum.", "method": {"slab": "The slab was cut from the crystal at rev-vdW-DF2's lattice (a = 3.149 Å), and is 6.7 Å thick, with its lowest 50% of atoms held.", "dft": "Plane-wave PAW DFT in our DFT code. Each adsorbed fragment and each step was calculated alone on a slab about 11 to 14 Å wide. Learned potentials proposed poses and paths, and rev-vdW-DF2 gave the structures and the adsorbates' harmonic vibrations. r²SCAN+rVV10, optB88-vdW and RPBE are single points on those. optB88-vdW is close kin to rev-vdW-DF2, so their agreement shows little. RPBE has no dispersion, and can leave a molecule unbound on those structures, which acts as a false barrier to its landing, so its kinetics means little for bulky precursors.", "network": "The steps were listed by rule: the loss of each ligand, the scissions of small fragments, chosen transfers of H and of ligands, and the ways to volatile products. A step outside that list may be faster. A metal complex or silane that any of our cycles doses is taken only in the pose in which it lands, even where a step makes it on the face. Some have a form that is lower by 0.2 to about 2 eV, so such a step can be far too slow.", "rates": "Harmonic transition-state theory, on the adsorbates' own modes less a saddle's lowest, with those under 50 cm⁻¹ raised to that, and ideal gases with their full entropy. There's no tunnelling, and equivalent paths count once. Diffusion and a molecule's landing in its adsorbed state are assumed to have no barrier. An atom joins or leaves a solid, with no barrier, as a bare adatom. On a flat face a lone one usually lies well above the solid, so the last ligand may leave more easily at a real step or island. A metal atom can also do so with one of the face's O, as at a kink, and in a further run with one halogen. Either can give etching, which may or may not be real. Where DFT's layers of a compound film's own elements, or of Al or Zn, gather into islands, atoms also pass straight between those and the solids, which can speed etching as well as growth, though a step's values are a lone adatom's. Other atoms first have to leave theirs.", "simulation": "Our own mean-field rate equations, with 15 sites a nm² and nothing fitted to measurements, ran from the clean face for up to 100 cycles. Residues can go on building up for thousands, so even a growth that isn't marked as still changing may later fall, or stop. By-products never return, one with a metal, Si or B but no C or H leaves no faster than its vapour pressure in that functional allows (where it isn't also a reactant, and the calculated solids and 100 Pa of O2 can make it up; RPBE's is often many powers of ten above the others', and can give false etching), and the face keeps its structure. In a cycle, residues stay on top and block the face, and a solid that their chemical potentials favour is only noted. The precursor was also run by itself, on the steps that all its cycles on this face share, and once more with its metal's carbides, nitrides, oxides and phosphides free to grow and one atomic layer of the film within reach. Any carbon of its own can also become graphite, with no barrier, in a third such run, and in no other. In those three its own O, and its N except on a nitride, are crowded as its other fragments are. No other solid has a surface of its own, so the model can miss the growth of an oxide that ends a real window. The cycles ended sooner only where they repeated exactly, or were very slow to integrate. Any others are marked as still changing if their deposit varied by over 5% plus 0.005 atoms a nm² in the last 30, unless they swing. A swing's mean can depend on the time steps. Bare foreign adatoms that are under 1e-20 a site name no solid, unless the face also holds islands of them, or bare carbon chains. A gas whose solids weren't calculated is assumed to have another halide's vapour pressure: MoOI4 takes MoOBr4's. In rev-vdW-DF2 at 300 °C, 37 pairs of one metal's like chlorides, bromides and iodides, of which at least one was under 100 Pa, differed by a mean 0.8 powers of ten (6% of the free energy of vaporisation), and Mo's and Rh's fluorides by up to 4.", "crowding": "A fragment's binding weakens as in DFT's layers of it, or of one with the same two or more atoms other than H, and steeply beyond the densest, which a small cell can make too sharp for a large ligand. Any other, and NH3, is raised by the layer's spreading pressure times its van der Waals footprint, and if it's volatile by at most its binding. Any attraction in DFT's layers is left out, unless single atoms gather into islands. A gas with a calculated vapour pressure counts as volatile above 1e-4 Pa, a sharp switch that can itself start or stop the growth. Only this cycle's own layers lend their curves, so another cycle on this face may crowd the same fragment differently. A molecule that may lie on top of the layer takes almost no room, so one that evaporates slowly can pile up past a layer. A metal complex's saddle is raised as its reactants are, and any other by the mean of its two sides. There are no hydrogen bonds between unlike species, so NH3 and H2O are hindered too much. In 5678 of our rev-vdW-DF2 calculations of a fragment or a saddle in a layer of another, made after this rule was chosen, the mean rise was 0.52 eV, and 0.80 eV by this rule, whose mean error was 0.50 eV (77% of the rises' mean size). 40% of those layers were of O, CO, Cl or F, and 75% on pure metals. A full layer can jam, since a step's products need their whole size in it, which can give a false lack of growth. Growth can be very sensitive to those sizes: making one residue 7% smaller cut one cycle's a hundredfold, and giving fragments that differ only in H their own sizes, in place of one, moved some onsets by over 200 K, in several functionals alike. The model also assumes that H crowds only H, that bare metal atoms crowd only each other, that a co-reactant's own O, N, halogen, Si, B, Al or Zn species crowd only each other (but for O beside a halide or oxide precursor), and that all the rest crowd each other. In DFT's layers those groups do crowd each other. The assumption stands in for a real layer's defects and for reactions on top of it, so the groups' amounts can add up to more than a real face holds. One further run has a single group."}, "checks_against_measurements": ["This model missed our pass mark against published processes (70% of each outcome right, and temperatures within 50 K, better than guessing their median and 75% in order). So did an earlier version, whose cases guided its changes. It ran at its own doses, on flat faces, and is fitted to no case, but wasn't built blind to any. Growth counted, self-limited or not, at any temperature that the paper tried, unless one foreign solid stayed favoured. The figures are rev-vdW-DF2's. Its new cases are too few for a pass. Of 6 processes that grew the metal, it grew it in 3, but all of those are just old cases with one more dose. In 6 that grew an oxide or a nitride, it grew no metal, but nothing else either. For 7 precursors, its temperatures of decomposition were a mean 219 K from the published ones (42% of the absolute temperature; +162 K with its sign), or 120 K (23%; +40 K) if their carbon can become graphite, against 85 K for guessing their median. Many of the published ones are only upper bounds, and one is disputed. On the old cases, which are no test of the changes, it grew the metal in 19 of the 24 that did (RPBE in 4, and rev-vdW-DF2 in 2 if every adsorbate crowds every other), and wrongly in 3 of the 11 that didn't. It was off by 78 K (16%; +58 K) in 18 lowest reported temperatures of growth, against 47 K for guessing, and by 267 K (50%; +255 K) in 8 of decomposition, or 126 K (24%; +37 K) with graphite, against 86 K. Temperatures outside 50 to 650 °C count as those ends, and without graphite 9 of the 15 precursors didn't decompose below 650 °C. Most of the processes that grew the metal burn the ligands of Ru, Rh or Ir, and none confirms the model's growth from a chloride, or of a silicide or an aluminide.", "Against the tabulated enthalpies of 26 whole reactions of 12 precursors (halides, carbonyls and RuO₄), for each molecule of precursor, the mean absolute error was 1.57 eV (47% of the mean size) in rev-vdW-DF2, 1.59 (47%) in r²SCAN+rVV10, 1.94 (57%) in optB88-vdW and 1.76 (52%) in RPBE. Every one was too far uphill in every method, so the methods' spread doesn't show this error. VASP repeated three of them in all but RPBE, and was a further 0.05 to 0.36 eV uphill (2% to 13% of the error). In rev-vdW-DF2, 93 differences between them of over 0.3 eV (5.1 on average) were 15% off, and 95% had the right sign. So rev-vdW-DF2 missed our pass mark (0.5 eV and 15%). For 3 that burn two precursors' ligands, the mean absolute error was 5.53 eV (8.9% of the mean size) in rev-vdW-DF2, 4.46 (7.1%) in r²SCAN+rVV10, 5.67 (9.1%) in optB88-vdW and 4.88 (7.8%) in RPBE. So rev-vdW-DF2 missed our pass mark (the same).", "Against 15 barriers of small molecules on Ru, Rh, Ir and NiAl, derived from measurements (three are those of functionals that match molecular beams, one of them RPBE), the mean absolute error was 0.41 eV (46% of the mean size) in rev-vdW-DF2, 0.50 (55%) in r²SCAN+rVV10, 0.35 (39%) in optB88-vdW and 0.16 (18%) in RPBE. On average rev-vdW-DF2 put the 7 from the gas 0.56 eV (77%) too low, the 5 splittings on the surface 0.29 eV (31%) too low and the 3 recombinations 0.28 eV (22%) too high. In rev-vdW-DF2, 29 differences between them of over 0.2 eV (0.87 on average) were 58% off, and 86% had the right sign. So rev-vdW-DF2 missed our pass mark (0.2 eV and 25%, with differences under 50% off and 85% right in sign). RPBE met it. Trends between faces are barely tested. No measured case had a halogen, a precursor or a large ligand, or was on Mo or a silicide.", "Against 9 binding energies of H, O and small molecules on Ru, Rh and Ir, derived from measurements, the mean absolute error was 0.33 eV (29% of the mean size) in rev-vdW-DF2, 0.49 (43%) in r²SCAN+rVV10, 0.33 (29%) in optB88-vdW and 0.29 (25%) in RPBE. In rev-vdW-DF2, all of them were too strong. RPBE's error is mostly that of NH₃ and two alkanes, which it binds too weakly or not at all. In rev-vdW-DF2, 7 differences between them of over 0.2 eV (0.61 on average) were 25% off, and 100% had the right sign. So rev-vdW-DF2 missed our pass mark (0.2 eV and 25%, with differences under 50% off and 85% right in sign). Trends between faces are barely tested. No measured case had a halogen, a precursor or a large ligand, or was on Mo or a compound."], "this_network": {"fragments": 26, "steps": {"with a saddle": 32, "with no saddle on their lowest proposed path": 2, "with an estimated top": 1, "dropped, since a fragment of theirs falls apart by itself": 6, "left out for want of a value": 1}, "layers": 4, "left_out": ["MoI* + H* → Mo* + HI*"]}, "how_steps_are_given": "Each functional's list is the reaction energy and the barrier (electronic, in eV), and log10 of the rate constant per second at 200, 300 and 400 °C. All are for the bare face, and count from reactants that lie apart, so crowding changes them. A rate is the constant times each reactant's coverage, and a landing's is for one site at its dose's pressure. The bonds and the prefactor are rev-vdW-DF2's, and the prefactor goes with the electronic barrier at 300 °C. The lists of fastest steps rank only scissions, chosen transfers and desorption, and not additions or most other reverse steps, which may be faster.", "cycle": {"simulation": "rev-vdW-DF2's at 400 °C", "outcome": "no growth of Mo, with solid MoO2 favoured", "route": "A closed route for one unit of film, which doesn't run at any useful rate. It's pieced together from the commonest steps in any of that simulation's cycles, with a preference for taking up a co-reactant and for ordinary by-products.", "net": {"reaction": "MoO2I2(g) + 3 H2(g) → Mo(s) + 2 H2O(g) + 2 HI(g)", "electronic energy, and free energy at 200, 300 and 400 °C with each gas at 1 bar, in eV": {"rev-vdW-DF2": [0.58, 0.73, 0.7, 0.68], "r²SCAN+rVV10": [0.41, 0.57, 0.54, 0.51], "optB88-vdW": [0.91, 1.07, 1.04, 1.01], "RPBE": [0.82, 0.98, 0.95, 0.93]}, "agreement": "The functionals agree on the sign at 300 °C, where they differ by up to 0.50 eV, or 62% of its mean size.", "by_other_methods": {"about": "Enthalpy at 298 K, partly from measurement. The gases and the solid's free atoms are in each method, in Gaussians, with rev-vdW-DF2's vibrations. The atoms condense by their elements' measured enthalpies of sublimation (CRC Handbook, 2000), and a compound forms from its elements in rev-vdW-DF2. It has no spin–orbit coupling, whose lowering of a heavy atom would put deposition further downhill. No rate or simulation uses it. Against the tabulated enthalpies of 12 reductions of gaseous halides and oxides by H₂, the mean absolute error was 0.46 eV (20% of the mean size) in ωB97M-V, 0.55 (23%) in ωB97M(2) and 0.35 (15%) in CCSD(T). So ωB97M-V missed our pass mark (0.5 eV and 15%). On the 26 reactions by which the slabs' methods were checked, the mean absolute error was 0.72 eV (21% of the mean size) in ωB97M-V, 0.85 (25%) in ωB97M(2) and 0.32 (9.4%) in CCSD(T). On the 3 that burn ligands, the mean absolute error was 1.68 eV (2.7% of the mean size) in ωB97M-V, 1.68 (2.7%) in ωB97M(2) and 0.32 (2.1%) in CCSD(T) (on the 1 that gave a value). No scored case had Rh or Ir.", "enthalpy_at_25_°C_eV": {"CCSD(T)": -0.52, "ωB97M-V": -1.25, "ωB97M(2)": -0.01}}}, "doses": [{"dose": "MoO2I2", "sum": "MoO2I2(g) + 2 H* → Mo(s) + 2 HI(g) + 2 O*", "steps": [{"step": "MoO2I2(g) → MoO2I2*", "rev-vdW-DF2": [-6.28, 0.0, 3.6, 3.6, 3.5], "r²SCAN+rVV10": [-7.0, 0.0, 3.6, 3.6, 3.5], "optB88-vdW": [-6.14, 0.0, 3.6, 3.6, 3.5], "RPBE": [-4.01, 0.0, 3.6, 3.6, 3.5]}, {"step": "MoO2I2* → MoO2* + 2 I*, with no saddle by assumption", "note": "Many starts of MoO2I2* fell apart as they relaxed on the learned potential PET-MAD, so the simulation lets it split and rejoin with no saddle, beside any path that has one. DFT didn't test that.", "reaction_energy_eV": {"rev-vdW-DF2": -0.54, "r²SCAN+rVV10": -0.49, "optB88-vdW": -0.56, "RPBE": -0.6}}, {"step": "MoO2* → MoO* + O*", "rev-vdW-DF2": [0.02, 10.8, 11.1, 11.3], "r²SCAN+rVV10": [-0.01, 10.8, 11.1, 11.3], "optB88-vdW": [-0.01, 0.15, 11.0, 11.3, 11.5], "RPBE": [-0.07, 0.07, 11.8, 11.9, 12.0], "bonds_at_the_saddle": "Mo–O 3.15 Å", "log10_prefactor": 12.6}, {"step": "MoO* → Mo(s) + O*, as at a kink, with no saddle by assumption", "reaction_energy_eV": {"rev-vdW-DF2": -1.58, "r²SCAN+rVV10": -1.63, "optB88-vdW": -1.51, "RPBE": -1.52}}, {"step": "H* + I* → HI*", "times": "2", "rev-vdW-DF2": [2.44, 2.46, -13.0, -8.4, -5.2], "r²SCAN+rVV10": [2.66, 2.68, -15.2, -10.3, -6.8], "optB88-vdW": [2.44, 2.46, -12.9, -8.4, -5.2], "RPBE": [2.37, 2.41, -12.4, -8.0, -4.9], "bonds_at_the_saddle": "I–H 1.74 Å", "log10_prefactor": 13.2}, {"step": "HI* → HI(g)", "times": "2", "rev-vdW-DF2": [0.91, 0.91, 5.8, 7.4, 8.5], "r²SCAN+rVV10": [1.01, 1.01, 4.8, 6.6, 7.8], "optB88-vdW": [0.89, 0.89, 6.1, 7.6, 8.7], "RPBE": [0.32, 0.32, 12.2, 12.6, 12.9], "log10_prefactor": 15.4}]}, {"dose": "H2", "sum": "3 H2(g) + 2 O* → 2 H2O(g) + 2 H*", "steps": [{"step": "H2(g) → H2*", "times": "3", "rev-vdW-DF2": [-0.4, 0.0, 5.8, 5.7, 5.7], "r²SCAN+rVV10": [-0.49, 0.0, 5.8, 5.7, 5.7], "optB88-vdW": [-0.35, 0.0, 5.8, 5.7, 5.7], "RPBE": [-0.21, 0.0, 5.8, 5.7, 5.7]}, {"step": "H2* → 2 H*, with no saddle by assumption", "times": "3", "note": "Many starts of H2* fell apart as they relaxed on the learned potential PET-MAD, so the simulation lets it split and rejoin with no saddle, beside any path that has one. DFT didn't test that.", "reaction_energy_eV": {"rev-vdW-DF2": -1.01, "r²SCAN+rVV10": -1.13, "optB88-vdW": -0.99, "RPBE": -0.95}}, {"step": "H* + O* → OH*", "times": "4", "rev-vdW-DF2": [1.12, 1.76, -4.9, -1.6, 0.7], "r²SCAN+rVV10": [1.17, 1.86, -5.9, -2.5, 0.0], "optB88-vdW": [1.12, 1.82, -5.4, -2.1, 0.3], "RPBE": [1.11, 1.74, -4.6, -1.4, 0.8], "bonds_at_the_saddle": "O–H 1.16 Å", "log10_prefactor": 13.9}, {"step": "2 OH* → H2O* + O*", "times": "2", "rev-vdW-DF2": [0.32, 0.55, 8.0, 8.9, 9.5], "r²SCAN+rVV10": [0.41, 0.61, 7.4, 8.4, 9.1], "optB88-vdW": [0.34, 0.58, 7.7, 8.6, 9.2], "RPBE": [0.06, 0.52, 8.4, 9.2, 9.7], "bonds_at_the_saddle": "O–H 1.19 Å, H–O 1.23 Å", "log10_prefactor": 13.7}, {"step": "H2O* → H2O(g)", "times": "2", "rev-vdW-DF2": [0.68, 0.68, 8.4, 9.4, 10.2], "r²SCAN+rVV10": [0.79, 0.79, 7.2, 8.5, 9.3], "optB88-vdW": [0.69, 0.69, 8.3, 9.4, 10.1], "RPBE": [0.29, 0.29, 12.5, 12.9, 13.1], "log10_prefactor": 15.4}]}]}, "competing_reactions": {"fastest_steps_of_each_reactant_and_ligand": {"MoO2I2*": [{"step": "MoO2I2* → MoO2* + 2 I*, with no saddle by assumption", "values": "as above"}, {"step": "MoO2I2* → MoO2I* + I*", "rev-vdW-DF2": [-0.36, 0.35, 9.0, 9.6, 10.1], "r²SCAN+rVV10": [-0.3, 0.39, 8.6, 9.3, 9.8], "optB88-vdW": [-0.38, 0.29, 9.6, 10.2, 10.5], "RPBE": [-0.38, 0.33, 9.2, 9.8, 10.3], "bonds_at_the_saddle": "Mo–I 3.85 Å", "log10_prefactor": 12.7}, {"step": "MoO2I2* → MoOI2* + O*", "rev-vdW-DF2": [-0.27, 0.42, 8.5, 9.2, 9.8], "r²SCAN+rVV10": [-0.24, 0.45, 8.2, 9.0, 9.6], "optB88-vdW": [-0.32, 0.4, 8.7, 9.4, 10.0], "RPBE": [-0.33, 0.38, 8.9, 9.6, 10.1], "bonds_at_the_saddle": "Mo–O 2.69 Å", "log10_prefactor": 12.9}, {"step": "MoO2I2* → MoO2I2(g)", "rev-vdW-DF2": [6.28, 6.28, -47.5, -35.9, -27.9], "r²SCAN+rVV10": [7.0, 7.0, -55.2, -42.3, -33.3], "optB88-vdW": [6.14, 6.14, -46.0, -34.7, -26.9], "RPBE": [4.01, 4.01, -23.3, -16.0, -10.9], "log10_prefactor": 19.3}], "H2*": [{"step": "H2* → 2 H*", "rev-vdW-DF2": [-1.01, 0.07, 12.9, 12.9, 13.0], "r²SCAN+rVV10": [-1.13, 0.05, 13.0, 13.1, 13.1], "optB88-vdW": [-0.99, 0.09, 12.7, 12.8, 12.8], "RPBE": [-0.95, 0.07, 12.9, 12.9, 12.9], "bonds_at_the_saddle": "H–H 1.02 Å", "log10_prefactor": 13.5}, {"step": "H2* → H2(g)", "rev-vdW-DF2": [0.4, 0.4, 10.5, 11.1, 11.6], "r²SCAN+rVV10": [0.49, 0.49, 9.5, 10.3, 10.9], "optB88-vdW": [0.35, 0.35, 11.0, 11.6, 11.9], "RPBE": [0.21, 0.21, 12.6, 12.8, 13.0], "log10_prefactor": 14.7}]}, "the_precursor_alone": {"about": "One dose and purge of the precursor on the clean face at 400 °C, in rev-vdW-DF2's simulation.", "gases_given_off_less_taken_up_per_nm2": {"MoO2I2(g)": -11, "MoOI3(g)": 7.0, "I2(g)": 0.067, "MoOI2(g)": 0.014}, "left_on_each_nm2": {"O*": 14}, "doubt": "For its gases to leave at 400 °C, the model's crowding has to weaken their binding: MoOI3's by at least 4.2 eV. On a real face they may stay, or react in another way.", "one_of_its_routes": "MoO2I2(g) → 1/3 Mo(s) + 2/3 MoOI3(g) + 4/3 O*", "steps": [{"step": "MoO2I2(g) → MoO2I2*", "values": "as above"}, {"step": "MoO2I2* → MoOI2* + O*", "times": "2/3", "values": "as above"}, {"step": "MoO2I2* → MoO2* + 2 I*, with no saddle by assumption", "times": "1/3", "values": "as above"}, {"step": "MoOI2* + I* → MoOI3*", "times": "2/3", "rev-vdW-DF2": [0.24, 0.45, 7.8, 8.6, 9.2], "r²SCAN+rVV10": [0.24, 0.51, 7.1, 8.1, 8.7], "optB88-vdW": [0.25, 0.44, 7.9, 8.7, 9.3], "RPBE": [0.32, 0.48, 7.4, 8.3, 9.0], "bonds_at_the_saddle": "Mo–I 3.12 Å", "log10_prefactor": 12.5}, {"step": "MoOI3* → MoOI3(g)", "times": "2/3", "rev-vdW-DF2": [6.97, 6.97, -54.2, -41.4, -32.4], "r²SCAN+rVV10": [7.53, 7.53, -60.1, -46.3, -36.6], "optB88-vdW": [6.79, 6.79, -52.3, -39.8, -31.1], "RPBE": [4.58, 4.58, -28.7, -20.4, -14.5], "log10_prefactor": 19.9}, {"step": "MoO2* → MoO* + O*", "times": "1/3", "values": "as above"}, {"step": "MoO* → Mo(s) + O*, as at a kink, with no saddle by assumption", "times": "1/3", "values": "as above"}]}, "by_thermodynamics": {"about": "Each reactant's most favourable overall reaction by itself or with the film, whatever its rate, among the calculated solids and this network's gases, by rev-vdW-DF2's free energy at 300 °C.", "MoO2I2": {"reaction": "Mo(s) + MoO2I2(g) → MoI2(s) + MoO2(s)", "electronic energy, and free energy at 200, 300 and 400 °C with each gas at 1 bar, in eV": {"rev-vdW-DF2": [-2.69, -1.48, -1.24, -1.01], "r²SCAN+rVV10": [-3.13, -1.92, -1.68, -1.45], "optB88-vdW": [-2.95, -1.74, -1.5, -1.27], "RPBE": [-0.73, 0.47, 0.71, 0.95]}, "agreement": "The functionals disagree on the sign at 300 °C, where they differ by up to 2.39 eV, or 186% of its mean size."}, "H2": "none"}, "decomposition_in_the_gas": {"method": "Single points in Gaussian bases in our DFT code, on PBE0-D3(BJ) structures, for the single steps that a search with the learned potential OrbMol-v2 found likeliest. Saddles have transition-state theory's rates, and bonds that break without one a ceiling, from rejoining at every collision. The rates are for 10 Pa of the vapour in 100 Pa of N2, and are forward ones alone, so less is lost where the products rejoin. Surfaces, chains and routes of several steps aren't counted, and can be far faster. Against 5 measured rates of silanes' and aluminium alkyls' eliminations at high pressure, the rates were off by a mean factor of 18.1 in ωB97M-V, 19.8 in PBE0-D3(BJ) and 86.0 in r²SCAN-D4. As free-energy barriers, in ωB97M-V, 8 differences between them of over 0.2 eV (0.68 on average) were 29% off, and 100% had the right sign. So ωB97M-V missed our pass mark (tenfold, with differences under 50% off and 85% right in sign). No transition metal's rate was checked, nor the slowing at low pressure. These rates aren't in the simulation.", "MoO2I2": {"fastest_at_400_°C": "MoO2I2 → MoO2I + I", "log10 of a ceiling on the calculated channels' forward rate per second at 200, 300 and 400 °C": {"ωB97M-V": [-12.8, -8.4, -5.3], "PBE0-D3(BJ)": [-15.4, -10.5, -7.0], "r²SCAN-D4": [-16.6, -11.4, -7.8], "ωB97M(2)": [-16.1, -11.0, -7.5], "CCSD(T)": [-15.3, -10.3, -6.9]}}, "H2": {"fastest_at_400_°C": "H2 → 2 H", "log10 of a ceiling on the calculated channels' forward rate per second at 200, 300 and 400 °C": {"ωB97M-V": [-39.8, -31.6, -25.8], "PBE0-D3(BJ)": [-38.0, -30.1, -24.5], "r²SCAN-D4": [-39.4, -31.3, -25.6], "ωB97M(2)": [-39.8, -31.6, -25.8], "CCSD(T)": [-40.2, -31.9, -26.1]}}}}, "simulated_growth": {"about": "Simulated every 25 °C. Growth is the metal's atoms a nm² in the last cycle, and counts from 0.15. It's unlimited, as in chemical vapour deposition, if it's over 30 or if a dose of the precursor by itself still deposits over a quarter as much after 200 to 1,900 s of it, on the shared steps, which lack any traps or routes that this cycle's add. That deposit may then still be changing, by tenfold or more. What one reactant deposits otherwise is named at about that share, and etching is a net loss of the metal. Such rates assume an endless supply of gas. Self-limited growth needn't be saturated, since the cycle may clear the residues that stop a reactant by itself. A window is where growth is self-limited, the metal's share of the deposit is within 9 at.% of the film's, the precursor doesn't go on depositing with its residues, and no foreign solid is named. One is named only if it's favoured at the end of every dose (in unlimited growth, of the precursor's), among the elements and the incomplete set of compounds, nearly all binary, that were calculated. The face also has to hold over one atom a nm² of each of its foreign elements, even if only in whole ligands, so a solid may be favoured within a window too. Of several, the one that gains most for each of its atoms is named, though another may be more stable. All four functionals put every checked deposition from a halide, a carbonyl or RuO4 too far uphill, by about half of its enthalpy's mean size, so a lack of growth, or etching, may be false even where they agree.", "doubt": "In rev-vdW-DF2 MoO2I2's dose is over 10,000 times its vapour pressure at 50 to 75 °C, so it would probably just condense there. The model doesn't let it, so any growth there may be false. Near or below the simulated amounts of O*, DFT's layers rebuild the face or react, so their saturation is unsure, and a real face may go on reacting.", "rev-vdW-DF2": {"outcomes": {"50 °C": "no growth of Mo, with solid MoO2 favoured", "75 to 250 °C": "no growth of Mo", "275 to 425 °C": "no growth of Mo, with solid MoO2 favoured", "450 to 650 °C": "no growth of Mo"}, "°C": [100, 150, 200, 250, 300, 350, 400], "Mo in a cycle": [0, 0, 0.0071, 0, 0, 0, 0], "Mo from the precursor alone": [0, 0, 0, 0, 0.0086, 0, 0], "earlier_cycles_that_did_grow_where_the_last_doesn't,_if_ten_or_more": {"275 °C": 11}, "at_400_°C_where_the_cycles_give_no_growth": {"left_on_each_nm2": {"O*": 14}, "most_limiting_step": "2 OH* → H2O* + O*, in the dose and purge of H2. Its barrier on the bare face is 0.55 eV. Made ten times faster both ways, it raises the growth a few cycles later from 2.4e-05 to 0.0029, the most of 12 tried that pile up no residue. Over the last 20 of 200 more cycles the mean growth is 0.0029 with that haste, and 2.4e-05 without."}}, "r²SCAN+rVV10": {"outcomes": {"50 to 125 °C": "no growth of Mo, with solid MoO2 favoured", "150 to 325 °C": "no growth of Mo", "350 to 425 °C": "no growth of Mo, with solid MoO2 favoured", "450 to 650 °C": "no growth of Mo"}, "°C": [100, 150, 200, 250, 300, 350, 400], "Mo in a cycle": [0, 0, 0, 0.0089, 0, 0, 0], "Mo from the precursor alone": [0, 0, 0, 0.027, 0, 0, 0], "still_changing_in_the_last_cycle": "275 °C", "at_400_°C_where_the_cycles_give_no_growth": {"left_on_each_nm2": {"O*": 14}, "most_limiting_step": "2 OH* → H2O* + O*, in the dose and purge of H2. Its barrier on the bare face is 0.61 eV. Made ten times faster both ways, it raises the growth a few cycles later from 0.00072 to 0.0018, the most of 12 tried that pile up no residue. Over the last 20 of 200 more cycles the mean growth is 0.0018 with that haste, and 0.00072 without."}}, "optB88-vdW": {"outcomes": {"50 to 125 °C": "no growth of Mo, with solid MoO2 favoured", "150 to 225 °C": "no growth of Mo", "250 to 500 °C": "no growth of Mo, with solid MoO2 favoured", "525 to 650 °C": "no growth of Mo"}, "°C": [100, 150, 200, 250, 300, 350, 400], "Mo in a cycle": [0, 0, 0.013, 0, 0, 0, 0], "Mo from the precursor alone": [0, 0, 0.012, 0.025, 0, 0, 0], "still_changing_in_the_last_cycle": "225 °C", "at_400_°C_where_the_cycles_give_no_growth": {"left_on_each_nm2": {"O*": 14}, "most_limiting_step": "2 OH* → H2O* + O*, in the dose and purge of H2. Its barrier on the bare face is 0.58 eV. Made ten times faster both ways, it raises the growth a few cycles later from 0.00051 to 0.0026, the most of 11 tried that pile up no residue. Over the last 20 of 200 more cycles the mean growth is 0.0026 with that haste, and 0.00051 without."}}, "RPBE": {"outcomes": {"50 to 650 °C": "no growth of Mo"}, "°C": [100, 150, 200, 250, 300, 350, 400], "Mo in a cycle": [0, 0, 0, 0, 0, 0, 0], "Mo from the precursor alone": [0, 0, 0, 0, 0, 0, 0], "at_400_°C_where_the_cycles_give_no_growth": {"left_on_each_nm2": {"O*": 14}, "most_limiting_step": "OH* + H* → H2O*, in the dose and purge of H2. Its barrier on the bare face is 1.71 eV. Made ten times faster both ways, it raises the growth a few cycles later from -3.6e-06 to 0.00013, the most of 11 tried that pile up no residue. Over the last 20 of 200 more cycles the mean growth is 0.00013 with that haste, and -3.6e-06 without."}}, "rev-vdW-DF2, if every adsorbate crowds every other": {"50 °C": "no growth of Mo, with solid MoO2 favoured", "75 to 250 °C": "no growth of Mo", "275 to 425 °C": "no growth of Mo, with solid MoO2 favoured", "450 to 650 °C": "no growth of Mo"}, "rev-vdW-DF2, if a metal atom can join or leave the film with one halogen, as at a kink": {"50 °C": "no growth of Mo, with solid MoO2 favoured", "75 to 250 °C": "no growth of Mo", "275 to 425 °C": "no growth of Mo, with solid MoO2 favoured", "450 to 650 °C": "no growth of Mo"}}, "one_simulated_cycle": {"about": "Cycle 6 of rev-vdW-DF2's simulation at 400 °C, on each nm². Only the largest amounts are given.", "doses": [{"dose": "MoO2I2", "gases_given_off_less_taken_up": {"MoO2I2(g)": -0.0083, "MoOI2(g)": 0.0083}, "left_after_its_purge": {"O*": 14}}, {"dose": "H2", "gases_given_off_less_taken_up": {"H2(g)": -0.0083, "H2O(g)": 0.0083}, "left_after_its_purge": {"O*": 14}}]}, "simulated_window_up_to_400_°C": {"rev-vdW-DF2": "none", "r²SCAN+rVV10": "none", "optB88-vdW": "none", "RPBE": "none", "agreement": "No functional has one.", "rev-vdW-DF2, if every adsorbate crowds every other": "none", "rev-vdW-DF2, if the steps whose tops weren't found have no barrier": "none", "rev-vdW-DF2, if a metal atom can join or leave the film with one halogen, as at a kink": "none"}}